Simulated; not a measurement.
{"formula": "Ag2Cr2O7", "space_group": "P-1", "property": "elastic stiffness", "method": {"name": "r²SCAN, from the stresses under strains of about 1% with the atoms relaxed, at 0 K", "program": "dft", "known_error": "In our tests of r²SCAN on semiconductors and insulators without moments, the bulk modulus was typically 6% from the measured one (167 crystals), and the shear modulus 4%, mostly too high (57)."}, "notes": ["The constants are the independent ones, in Voigt's notation, with x along a and y in the plane of a and b.", "The first three moduli are a polycrystal's, as Hill's means of Reuss's and Voigt's bounds, and they give the sound speeds and the Debye temperature. The hydrostatic bulk modulus is a single crystal's, in the limit of zero pressure. The minimum conductivity is Cahill's estimate of what vibrations alone would carry in the same solid fully disordered, at high temperature, and isn't the crystal's.", "An elastically stable crystal can still have unstable vibrations.", "The remaining notes are on the crystal's structure and ground state.", "The gap in r²SCAN is typically 20 to 30% too narrow, by our tests."], "caution": "Some of these results are doubtful; see the notes after them.", "structure": {"cell": {"a": 6.529, "b": 6.843, "c": 7.091, "alpha": 91.83, "beta": 112.16, "gamma": 94.39}, "sites": [["Ag", "2i", 0.2327, 0.1306, 0.4544], ["Ag", "2i", 0.2549, 0.6505, 0.181], ["Cr", "2i", 0.2555, 0.1594, 0.9809], ["Cr", "2i", 0.3, 0.6559, 0.6852], ["O", "2i", 0.0463, 0.6394, 0.6637], ["O", "2i", 0.1278, 0.3508, -0.0031], ["O", "2i", 0.1666, 0.0674, 0.7485], ["O", "2i", 0.231, 0.0016, 0.1398], ["O", "2i", 0.343, 0.7955, 0.5174], ["O", "2i", 0.3882, 0.4424, 0.6659], ["O", "2i", 0.4609, 0.7566, 0.9358]], "relaxed_in": "r²SCAN", "starting_structure": "a measured one from the Crystallography Open Database"}, "values": {"bulk_modulus_GPa": 43.8, "shear_modulus_GPa": 14.3, "young_modulus_GPa": 38.7, "poisson_ratio": 0.35, "elastically_stable": true, "elastic_constants_GPa": {"C11": 56.4, "C12": 38.5, "C13": 41.4, "C22": 71.3, "C23": 43.5, "C33": 83.8, "C44": 18.2, "C55": 18.2, "C66": 19.6, "C14": 7.2, "C15": 7.2, "C16": -13.9, "C24": -1.5, "C25": -0.5, "C26": -12.8, "C34": -0.8, "C35": -4.3, "C36": -2.2, "C45": 0.7, "C46": -0.4, "C56": 2.6}, "density_g_per_cm3": 4.91, "hydrostatic_bulk_modulus_GPa": 36.6, "bulk_modulus_bounds_GPa": [36.6, 50.9], "shear_modulus_bounds_GPa": [11.5, 17.1], "universal_anisotropy_index": 2.8, "bulk_over_shear_modulus": 3.06, "young_moduli_along_x_y_z_GPa": [16.6, 37.6, 34.9], "linear_compressibilities_along_x_y_z_per_TPa": [23.8, 7.3, -3.78], "longitudinal_sound_speed_km_per_s": 3.58, "transverse_sound_speed_km_per_s": 1.71, "mean_sound_speed_km_per_s": 1.92, "debye_temperature_K": 241, "minimum_lattice_thermal_conductivity_W_per_m_K": 0.69}, "measured": ["Measured: density 4.77 g/cm³."], "ground_state": {"method": "r²SCAN", "program": "dft", "energy_above_hull_meV_per_atom": 0, "magnetic_order": "none"}, "notes_on_the_results": {"notes": ["The crystal is so anisotropic that its polycrystal's moduli are only a rough guide."]}, "run_times": {"this_property": ["r²SCAN relaxation in a fixed cell for the elastic constants, 13 runs (22 atoms, 72 k-points): from 14 s (2 steps) to 35 s (6 steps) on 16 vCPUs (AMD EPYC), summing to 6.1 min."]}}